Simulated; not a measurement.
{"formula": "La8Cu3O16", "space_group": "P1", "property": "surface energy and band edges", "of": {"face": "(0 1 0)", "terminations": ["O (out of 3 O), with La at 0.64 Å beneath it as cut", "2 O (out of 3 O), with La at 0.57 Å and LaCuO at 0.78 Å beneath it as cut"]}, "method": {"name": "r²SCAN on a slab", "program": "dft"}, "notes": ["The cut shares one plane's atoms unevenly between the two sides, and a face that ends in a whole plane can have very different values.", "The cut breaks 23.8 La–O (2.56 to 2.76 Å) and 3.4 Cu–O (1.90 to 2.36 Å) bonds per nm², for the two new faces together.", "The slab's two sides differ, so its energy and stress are their means, and any pair of numbers is in the order of the terminations.", "The slab is bare and stoichiometric. A learned potential (PET-OMat) chose its cut.", "The remaining notes are on the crystal's structure and ground state.", "r²SCAN can choose the wrong magnetic order, or give one to a crystal that really has none."], "caution": "Some of these results are doubtful; see the notes after them.", "structure": {"cell": {"a": 7.092, "b": 7.483, "c": 8.355, "alpha": 116.67, "beta": 96.7, "gamma": 105.22}, "sites": [["La", "1a", 0, 0, 0], ["La", "1a", -0.0017, 0.4815, 0.9964], ["La", "1a", 0.0009, 0.2417, 0.4864], ["La", "1a", 0.0072, 0.7248, 0.4841], ["La", "1a", 0.5479, 0.2027, 0.1345], ["La", "1a", 0.5516, 0.6879, 0.1378], ["La", "1a", 0.5547, 0.449, 0.6226], ["La", "1a", 0.5581, 0.934, 0.6244], ["Cu", "1a", 0.2778, 0.7157, 0.8116], ["Cu", "1a", 0.2766, 0.2145, 0.8093], ["Cu", "1a", 0.2775, 0.9648, 0.3106], ["O", "1a", 0.2731, 0.8382, 0.0595], ["O", "1a", 0.2792, 0.7246, 0.3102], ["O", "1a", 0.2819, 0.4703, 0.8113], ["O", "1a", 0.2733, 0.96, 0.8094], ["O", "1a", 0.2805, 0.5954, 0.5697], ["O", "1a", 0.2734, 0.3367, 0.0536], ["O", "1a", 0.2755, 0.2052, 0.3111], ["O", "1a", 0.2821, 0.0897, 0.5591], ["O", "1a", 0.6428, 0.0979, 0.3965], ["O", "1a", 0.6454, 0.8563, 0.8952], ["O", "1a", 0.6348, 0.3466, 0.9043], ["O", "1a", 0.6499, 0.6065, 0.4044], ["O", "1a", 0.9047, 0.3286, 0.2191], ["O", "1a", 0.9107, 0.8222, 0.2163], ["O", "1a", 0.9104, 0.5675, 0.7111], ["O", "1a", 0.9204, 0.0864, 0.7212]], "relaxed_in": "r²SCAN", "starting_structure": "a calculated one from the Materials Project", "slab": {"atoms": 162, "thickness_A": 18.8, "surface_cell": {"a": 8.36, "b": 14.18, "gamma": 96.7}}}, "values": {"mean_surface_energy_J_per_m2": null, "ionisation_energy_eV": null, "electron_affinity_eV": null}, "ground_state": {"method": "r²SCAN", "program": "dft", "energy_above_hull_meV_per_atom": 45, "magnetic_order": "antiferromagnetic"}, "notes_on_the_results": {"notes": ["As cut, the slab has an electric field inside, from a polar cut or from charge that passes between its sides, and it wasn't relaxed. Another termination of this face needn't have one. Such a field tilts a slab's levels, and makes its energy depend on its thickness. So its figures are unreliable, and none is given as a value.", "The remaining notes are on the crystal's structure and ground state.", "Without a U, the gap in r²SCAN of a compound with moments on an open d shell can be several times too narrow."], "on_the_method": {"known_error": "None applies, since it gives no value."}}, "run_times": {"this_property": ["The learned potential PET-OMat, first guess at the structure, which DFT may not use (54 atoms): 17 s on 4 vCPUs (AMD EPYC).", "The learned potential PET-OMat, screening and relaxations of candidate slabs, 6 runs: from 10 s (at most 96 atoms) to 21 min (at most 200 atoms, 11 faces) on 16 vCPUs (AMD EPYC), summing to 33 min.", "r²SCAN single point, 15 runs (spin-polarised): from 77 s (108 atoms, 4 k-points, cell with vacuum) to 15 min (162 atoms, 12 k-points, cell with vacuum) on 16 vCPUs (AMD EPYC), summing to 95 min.", "r²SCAN single point, 10 runs (spin-polarised): from 4.1 min (54 atoms, 308 k-points) to 19 min (162 atoms, 28 k-points, cell with vacuum) on 32 vCPUs, summing to 1.9 h.", "r²SCAN relaxation in a fixed cell, 6 runs (spin-polarised, cell with vacuum): from 4.2 min (108 atoms, 6 k-points, 6 steps) to 14 min (162 atoms, 6 k-points, 8 steps) on 16 vCPUs (AMD EPYC), summing to 54 min.", "r²SCAN relaxation in a fixed cell (162 atoms, 20 k-points, spin-polarised, cell with vacuum, 7 steps): 17 min on 32 vCPUs (AMD EPYC).", "r²SCAN single point with band energies (162 atoms, 35 k-points, bands at 17 k-points, spin-polarised, cell with vacuum): 20 min on 32 vCPUs (AMD EPYC).", "r²SCAN single point with band energies, 4 runs (spin-polarised): from 26 s (54 atoms, 12 k-points, bands at 1 k-point) to 20 min (162 atoms, 12 k-points, bands at 17 k-points, cell with vacuum) on 16 vCPUs (AMD EPYC), summing to 37 min.", "HSE06 single point with band energies (54 atoms, 12 k-points, bands at 5 k-points, spin-polarised): 3.1 min on 32 vCPUs (AMD EPYC).", "HSE06 single point, out of memory (108 atoms, 6 k-points, spin-polarised, cell with vacuum): 54 s on 16 vCPUs (AMD EPYC).", "HSE06 single point, 2 runs (108 atoms, 4 k-points, spin-polarised, cell with vacuum): 7.5 to 7.7 min each on 32 vCPUs (AMD EPYC).", "Together these used 149 vCPU-hours.", "These runs were for 5 cuts of its faces together."]}}